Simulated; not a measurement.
{"formula": "YAuOTe", "space_group": "Cmme", "property": "spin–orbit splittings at the band edges", "method": {"name": "r²SCAN with spin–orbit coupling", "program": "dft", "known_error": "In our tests on 11 semiconductors with no atom heavier than tellurium, r²SCAN's split-off energies were typically 5% under the measured ones (in Carrier and Wei, arXiv:cond-mat/0403409), while its gaps are usually too narrow, and its spin splittings have had only one test against measurement (Sakano et al., arXiv:1205.3005)."}, "notes": ["The bands, and so the gap, were made self-consistent with spin–orbit coupling, with no atom moved.", "The crystal has an inversion, which with time reversal keeps every level twofold, so no band's spins are split.", "Coordinates of k are in the reciprocal axes of the conventional cell.", "The remaining notes are on the crystal's structure and ground state.", "With spin–orbit coupling a gap in r²SCAN is usually too narrow, so it needn't be nearer the real one than the gap without."], "caution": "Some of these results are doubtful; see the notes after them.", "structure": {"cell": {"a": 5.683, "b": 5.715, "c": 10.326}, "sites": [["Y", "4g", 0, 0.25, 0.3975], ["Au", "4e", 0.25, 0.25, 0], ["O", "4b", 0.25, 0, 0.5], ["Te", "4g", 0, 0.25, 0.779]], "relaxed_in": "r²SCAN", "starting_structure": "a calculated one from the Open Quantum Materials Database"}, "values": {"r²SCAN_gap_without_the_coupling_eV": 0.51, "r²SCAN_gap_with_the_coupling_eV": 0.37, "valence_top_at": "zone-boundary point k = (0, 0, 0.5)", "conduction_bottom_at": "near k = (0.83, 0, 0)", "valence_spin_splitting_meV": 0, "valence_spin_splitting_coefficient_α_eV_Å": 0, "conduction_spin_splitting_meV": 0, "conduction_spin_splitting_coefficient_α_eV_Å": 0}, "ground_state": {"method": "r²SCAN", "program": "dft", "energy_above_hull_meV_per_atom": 80, "magnetic_order": "none"}, "notes_on_the_results": {"notes": ["In so narrow a gap the coupling may have inverted the bands, which this calculation doesn't check.", "Without the coupling, neither edge is a threefold level that lies clear of the other bands, so no split-off energy is given.", "The remaining notes are on the crystal's structure and ground state.", "Without spin–orbit coupling, a narrow gap in r²SCAN of a compound of Sb, Te, Hg or Tl can be too wide as well as too narrow."]}, "run_times": {"this_property": ["r²SCAN+SOC single point with band energies (8 atoms, 100 k-points, with a search for the band edges over many further k-points): 8 s on 16 vCPUs (AMD EPYC)."]}}